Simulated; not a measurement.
{"step": "CH4* → CH3* + H*", "face": "δ-Ni₂Si(100)", "about": "Part of a network of reactions for the thermal atomic layer deposition of Ni2Si on itself. The slab was cut from the crystal at rev-vdW-DF2's lattice (a = 5.016, b = 3.715, c = 7.040 Å), and is 6.9 Å thick, with its lowest 44% of atoms held and Ni outermost. In rev-vdW-DF2 it had the lowest surface energy, by only 1 to 3%, of 57 endings of 9 low-index faces that aren't polar, each in its smallest cell, at chemical potentials midway between those of the film's equilibria with its two neighbouring solids. In rev-vdW-DF2's tests of this slab with Cl, CO and an adatom, a finer k-mesh than the energies' moved an energy of adsorption by up to 0.007 eV (0.5%), a wider cell (where the site was the same) by 0.009 eV (0.7%), and more held layers by 0.07 eV (5.0%), where the percentages are of those energies' mean size. The film is taken to be this form of the crystal, though it may grow in another, or be amorphous.", "method": "Plane-wave PAW DFT in our DFT code. rev-vdW-DF2 made the structures and vibrations, from starts that learned potentials proposed, and r²SCAN+rVV10, optB88-vdW and RPBE are single points on those structures. optB88-vdW is close kin to rev-vdW-DF2, so their agreement shows little, and RPBE has no dispersion, so it binds large fragments too weakly. A star marks what is adsorbed. Each fragment is alone in its cell on a clean face, where a film that grows is crowded and rough. Energies are electronic, with no zero-point energy unless they say so. The slab is Ni48Si24, with its lowest 32 atoms held, in a cell of 1.05 nm² by 22.5 Å, with a dipole correction. Its k-mesh is 2×2 shifted for structures and 3×3 for energies, which are extrapolated from a Gaussian smearing of 0.2 eV. Each energy had a search for lower electronic states. rev-vdW-DF2's also tested for a magnet, and the other methods have spin only where it found one. Wavenumbers are with the slab held still, so by the reduced mass the stretch of a bond to one of its atoms is too low, by up to about half where that atom is much the lighter. Reactants and products are each at their lowest found, and apart, from runs that aren't among those timed here. Free molecules and solids were relaxed in rev-vdW-DF2 too, in cells and meshes of their own, and each method has one cutoff for them and the slab. Atoms count as bonded within 1.22 times the sum of their covalent radii plus 0.1 Å, and hollows of different stacking aren't told apart.", "search": "The learned potential PET-MAD began 18 scans and 40 guesses with the bonds half made, and refined the lowest, which it also tried at 24 other places. Another learned potential climbed from 32 copies of the lowest tops. DFT tried 3 of the lowest paths, and a lower one may exist. Moves between sites and conformers are taken to be faster than the step. One calculator jumped between all these structures, which is the likely cause of any warning on its trajectory's energy.", "known_errors": ["Against 15 barriers of small molecules on Ru, Rh, Ir and NiAl, derived from measurements (three are those of functionals that match molecular beams, one of them RPBE), the mean absolute error was 0.41 eV (46% of the mean size) in rev-vdW-DF2, 0.50 (55%) in r²SCAN+rVV10, 0.35 (39%) in optB88-vdW and 0.16 (18%) in RPBE. On average rev-vdW-DF2 put the 7 from the gas 0.56 eV (77%) too low, the 5 splittings on the surface 0.29 eV (31%) too low and the 3 recombinations 0.28 eV (22%) too high. In rev-vdW-DF2, 29 differences between them of over 0.2 eV (0.87 on average) were 58% off, and 86% had the right sign. So rev-vdW-DF2 missed our pass mark (0.2 eV and 25%, with differences under 50% off and 85% right in sign). RPBE met it. Trends between faces are barely tested. No measured case had a halogen, a precursor or a large ligand, or was on Mo or a silicide.", "A random 162 steps were searched again on PET-MAD alone, about three times as hard and from another seed. In rev-vdW-DF2 its top was over 0.1 eV lower (about 14% of a typical barrier) in 24, and that much higher in 11. Only 10 of the lower ones were converged saddles that lead to the products, and those were at most 0.5 eV lower.", "As a test of the program alone, VASP made r²SCAN+rVV10 single points on the same structures for 1099 steps of smaller fragments without spin. Its barriers differed from our DFT code's by a mean 0.004 eV (0.6% of their mean size), and by at most 0.03."], "outcome": "The top is a saddle that was converged on DFT's forces, with a negative curvature along its mode. DFT relaxations from its two sides gave the structures before and after it. Those could stop at 0.05 eV/Å, so either may be a shelf and no true minimum.", "top_above_the_reactants_eV": {"rev-vdW-DF2": 0.83, "r²SCAN+rVV10": 0.87, "optB88-vdW": 0.91, "RPBE": 0.91, "range": "0.08 eV, 9% of their mean size (0.08 eV without RPBE)"}, "top_above_the_free_molecule_eV": {"rev-vdW-DF2": 0.58, "r²SCAN+rVV10": 0.5, "optB88-vdW": 0.65, "RPBE": 1.0, "range": "0.50 eV, 73% of their mean size (0.15 eV without RPBE)", "signs": "agree"}, "reaction_energy_eV": {"rev-vdW-DF2": 0.26, "r²SCAN+rVV10": 0.22, "optB88-vdW": 0.35, "RPBE": 0.47, "range": "0.25 eV, 77% of their mean size (0.13 eV without RPBE)", "signs": "agree"}, "rates": {"about": "By transition-state theory, at kT/h over the highest in free energy of the top and the two sides, with no tunnelling, diffusion or count of equivalent paths. Where two fragments meet, a constant is per site, and is to be multiplied by both coverages. The adsorbate's atoms vibrate harmonically on a rigid slab, with imaginary modes and those under 50 cm⁻¹ raised to that, which understates the entropy of what is loosely bound.", "°C": [200, 300, 400], "forward": {"rev-vdW-DF2_zero_point_change_to_the_top_eV": -0.13, "rev-vdW-DF2_prefactor_over_the_top_at_300_°C_per_s": "8.9e+11", "log10_rate_constant_per_s": {"rev-vdW-DF2": [4.4, 5.8, 6.7], "r²SCAN+rVV10": [4.1, 5.5, 6.4], "optB88-vdW": [3.6, 5.1, 6.1], "RPBE": [3.6, 5.0, 6.1], "range": [0.8, 0.8, 0.6], "range_without_RPBE": [0.8, 0.7, 0.6]}}, "backward": {"rev-vdW-DF2_zero_point_change_to_the_top_eV": -0.02, "rev-vdW-DF2_prefactor_over_the_top_at_300_°C_per_s": "7.9e+13", "log10_rate_constant_per_s": {"rev-vdW-DF2": [8.0, 9.1, 9.9], "r²SCAN+rVV10": [7.1, 8.4, 9.3], "optB88-vdW": [8.1, 9.2, 9.9], "RPBE": [9.3, 10.2, 10.8], "range": [2.2, 1.8, 1.5], "range_without_RPBE": [1.0, 0.8, 0.6]}}, "from_the_gas": {"about": "Of an ideal gas that is trapped at every collision, and then either leaves or takes this step, on 15 sites a nm².", "collisions_per_site_and_s_at_10_Pa": [20000.0, 18000.0, 17000.0], "log10_chance_per_collision": {"rev-vdW-DF2": [-6.8, -5.8, -5.0], "r²SCAN+rVV10": [-6.0, -5.1, -4.5], "optB88-vdW": [-7.6, -6.4, -5.6], "RPBE": [-11.3, -9.5, -8.2], "range": [5.3, 4.4, 3.7], "range_without_RPBE": [1.6, 1.3, 1.1]}}}, "in_rev-vdW-DF2": {"apart": {"CH4*": "no bond to the slab", "CH3*": "C to 1 Ni and 1 Si; H to 1 Ni", "H*": "H to 2 Ni"}, "along_the_path": {"before": {"eV_against_the_top_on_the_structures_mesh": -0.81, "parting_C1–H2_Å": 1.13, "bonded": "no bond to the slab"}, "top": {"eV_against_the_top_on_the_structures_mesh": 0.0, "parting_C1–H2_Å": 1.71, "bonded": "C to 1 Ni; H to 1 Ni"}, "after": {"eV_against_the_top_on_the_structures_mesh": -0.25, "parting_C1–H2_Å": 2.62, "bonded": "C to 1 Ni; H to 2 Ni"}}, "at_the_top": {"bonds_to_the_slab_Å": {"C1–Ni(s)": [2.03], "H2–Ni(s)": [1.52]}, "own_bonds_Å": {"C1–H3": 1.1, "C1–H4": 1.1, "C1–H5": 1.1}, "bader_charge_e": -0.16, "bader_charges_e": {"C1": -0.18, "H2": -0.05, "H3": 0.03, "H4": 0.03, "H5": 0.02}, "work_function_eV": {"clean": 4.95, "with_it": 4.76}, "d_band_centre_of_the_bonded_atoms_when_clean_eV": -1.33, "largest_move_of_a_slab_atom_Å": 0.17, "wavenumbers_cm-1": "832i 71 85 119 352 412 691 807 1152 1382 1409 1752 2956 3046 3066", "structure_Å": "C1 0.00 0.00 2.15; H2 0.86 0.89 0.98; H3 -1.06 0.21 2.35; H4 0.26 -1.04 2.36; H5 0.62 0.66 2.77; Ni(s) -0.01 -0.03 0.13"}}, "notes": ["No barrier was sought between the gas and its adsorbed state."], "run_times": ["a search for a fragment's poses with the learned potential PET-MAD (77 atoms): 141 s on 16 vCPUs (Intel Xeon).", "a search for a step's saddles with the learned potential PET-MAD (77 atoms): 926 s on 16 vCPUs (AMD EPYC).", "rev-vdW-DF2 search for a saddle and its ends in our DFT code, with the learned potential PET-MAD choosing the steps, 2 runs (77 atoms): 287 to 886 s each on 16 vCPUs (AMD EPYC).", "rev-vdW-DF2 relaxation of a slab in our DFT code (72 atoms): 23 s on 16 vCPUs (AMD EPYC).", "rev-vdW-DF2 single point on a slab in our DFT code, with a search for lower electronic states, 3 runs (72 to 77 atoms): 21 to 264 s each on 16 vCPUs (AMD EPYC).", "r²SCAN+rVV10 single point on a slab in our DFT code, with a search for lower electronic states, 2 runs (72 to 77 atoms): 89 to 107 s each on 16 vCPUs (AMD EPYC).", "optB88-vdW single point on a slab in our DFT code, with a search for lower electronic states, 2 runs (72 to 77 atoms): 32 to 46 s each on 16 vCPUs (AMD EPYC).", "RPBE single point on a slab in our DFT code, with a search for lower electronic states, 2 runs (72 to 77 atoms): 26 to 46 s each on 16 vCPUs (AMD EPYC).", "searches for saddles and their ends with a learned potential, and not DFT (77 atoms): 25 s on one shared H100.", "rev-vdW-DF2 force constants of an adsorbate by finite differences in our DFT code (77 atoms): 484 s on 16 vCPUs (AMD EPYC)."]}